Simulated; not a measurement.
{"formula": "SrCo2(PO4)2·2H2O", "space_group": "C2/m", "property": "orbital make-up of the electronic states", "method": {"name": "r²SCAN+U (U = 2.3 eV on Co), with Löwdin's projections of the states", "program": "our DFT code", "known_error": "In our tests on eleven compounds of Cr to Ni, VASP's U, which acts on other orbitals than our DFT code's, gave the d states 1 to 9 points more of the valence edge, in one made the lowest empty state another band's, and moved the d states' centre up by up to 0.4 eV and the anion's p down by up to 0.6 in the five where those were compared, while another choice of orbitals often changes a share by 10 to 60% of itself."}, "notes": ["Our DFT code projects the states on free atoms' orbitals, made orthogonal by Löwdin's method, and our own script averages over energy, so counts and shares are approximate.", "A shell's centre is the mean energy of the middle 80% of its filled states, over all its element's atoms, and its marks are the means around their 10% and 90% points. Its count includes its share of the bonds, so a formally empty shell has one too.", "What a shell has below the lowest energy that is counted, as in the 2s bands of N, O and F, is left out, so its count can be short.", "Energies are from the valence-band top, and states are counted down to −12 eV. A shell may have gaps between its marks, so its centre is a mean and needn't be a level. Weight in a distant band can pull a mark far out, and the centre too.", "The U lowers the filled states of the shell that it acts on and raises the empty ones, so these figures depend on its size.", "The shares of the highest filled and the lowest empty state are means over any states that are degenerate with them. Those within 0.3 eV can differ, since a flatter band nearby can outweigh that state.", "The rest of the states lies in shells that aren't named, such as most elements' outer s, or in no orbital, as between the atoms. Most metals' empty p shells aren't projected on, so their neighbours' counts and shares take in part of that weight.", "The empty d shell of Sr is projected on for the shares, and not for the counts.", "The d shell of Sr is wide enough to take in part of the neighbours' states, so its weight in the filled states can be too high.", "The remaining notes are on the crystal's structure and ground state.", "In our tests on oxides, the gap in r²SCAN with a U missed measured ones by 0.5 eV on average, and was about as often too wide as too narrow.", "r²SCAN+U can choose the wrong magnetic order, or give one to a crystal that really has none."], "caution": "The crystal's structure or ground state is in some doubt; see the notes after the results.", "values": {"filled_shells": {"Co 3d": {"electrons_per_atom": 7.2, "centre_eV": -2.47, "lower_mark_eV": -5.5, "upper_mark_eV": -0.4}, "H 1s": {"electrons_per_atom": 0.4, "centre_eV": -8.56, "lower_mark_eV": -9.6, "upper_mark_eV": -5.8}, "P 3p": {"electrons_per_atom": 1.0, "centre_eV": -5.61, "lower_mark_eV": -7.0, "upper_mark_eV": -3.1}, "O 2p": {"electrons_per_atom": 5.1, "centre_eV": -3.87, "lower_mark_eV": -7.8, "upper_mark_eV": -1.2}}, "shares_within_0.3_eV_of_the_valence_band_top_percent": {"Co 3d": 67, "O 2p": 32, "the rest": 1}, "shares_within_0.3_eV_of_the_conduction_band_bottom_percent": {"Co 3d": 95, "O 2p": 3, "the rest": 1}, "shares_of_the_highest_filled_state_percent": {"Co 3d": 61, "O 2p": 38, "the rest": 1}, "shares_of_the_lowest_empty_state_percent": {"Co 3d": 95, "O 2p": 3, "P 3p": 1, "the rest": 1}}, "structure": {"cell": {"a": 8.932, "b": 6.115, "c": 7.429, "beta": 114.27}, "sites": [["Sr", "2a", 0, 0, 0], ["Co", "4f", 0.25, 0.25, 0.5], ["H", "4i", 0.071, 0, 0.6357], ["H", "4i", 0.25, 0, 0.7897], ["P", "4i", 0.4119, 0, 0.2197], ["O", "4i", 0.1803, 0, 0.6389], ["O", "4i", 0.294, 0, 1.0021], ["O", "4i", 0.2988, 0, 0.3354], ["O", "8j", 0.0196, 0.2915, 0.2708]], "relaxed_in": "r²SCAN+U (U = 2.3 eV on Co)", "starting_structure": "a calculated one from the Open Quantum Materials Database"}, "ground_state": {"method": "r²SCAN+U", "program": "our DFT code", "energy_above_hull_meV_per_atom": 9, "magnetic_order": "antiferromagnetic"}, "notes_on_the_results": {"notes": ["The remaining notes are on the crystal's structure and ground state.", "The electrons with a U may settle in several states, and this is the lowest that a search found in this cell."]}, "run_times": {"this_property": ["Our DFT code, r²SCAN+U single point with density of states, 2 runs (38 atoms, 48 k-points, 504-point k-mesh for the density of states, spin-polarised): 1.9 to 4.2 min each on 16 vCPUs.", "Of these, the runs added for the analysis of the shells (methods run: r²SCAN+U) used 68 vCPU-minutes.", "Of these, the runs added for the analysis of the band edges (methods run: r²SCAN+U) used 31 vCPU-minutes.", "A calculation may also rest on runs that weren't added for it."]}}